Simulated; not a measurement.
{"material": "amorphous SiO₂/largely crystalline HfO₂ with an oxide layer of Tm, at 3.6×10¹⁴ cations/cm²", "family": "thinner and thicker dipole layers between amorphous silica and largely crystalline hafnia", "design": {"dopant": "Tm", "codopant": null, "share": 50, "cations": 4}, "added_cations_1e14_per_cm2": {"Tm": 3.63}, "method": "Learned potentials made this structure. NEP89 quenched the two films, and PET-MAD relaxed them, and then, with every mass set to 25 u, melted the middle of the stack at 5000 K, held it at 3200 K for 4.5 ps, cooled it to 1400 K in 9 ps and then to 100 K, and relaxed it. r²SCAN in our DFT code at 500 eV (PAW, Γ point, dipole correction) then relaxed it for up to 12 steps, towards 0.12 eV/Å. Atoms tagged 0 stayed where the potentials put them, and those tagged 2 moved as one body. The undoped stacks' and crystalline oxides' values were calculated beforehand in our DFT code, with the same PAW files. A threshold shift is the vacuum step of a blank, which is the same stack with a layer of HfO₂, less this stack's. The learned potential is poor for open 4f shells, so it melted Lu in place of Tm, and only the DFT relaxation tells the two apart. There Tm is trivalent, with its 4f electrons held in the core, so their levels are left out of the gap. The blank's layer has as many cations as this one. What HSE06 adds to the blank is taken from a blank with eight. No cell was tested for whether bonds still join the silica to the hafnia.", "check_against_measurements": "At this dose the method failed its check. With La, Al and Y, mean shifts from the blank were 0.165 V off, where predicting no shift gives 0.166, though the three came out in the measured order. From the stack with no layer, which wasn't the check's zero, they were 0.05 V off. The measured values were interpolated or scaled from other doses, and the other elements and quantities are unchecked at this one. No measured shift was compared for Tm.", "limits": "There is no silicon channel, gate metal or fixed charge, and the layer was put at the interface by hand. The potentials have no explicit long-range electrostatics. PET-MAD's energies favour large dipoles more than r²SCAN's do, so it probably exaggerates differences between layers. The slab's free faces can set its gap. The melt's height is fixed by an assumed volume for each oxide, which the added thickness mostly repeats.", "note": "This is one small glass. Its step scatters from glass to glass by 0.6 to 1.2 V, depending on the layer, so only the mean of many is a prediction. A state's shares are as our DFT code divides it among the atoms, and another division would give other shares.", "caution": "Some of these results are doubtful; see the notes after them.", "zero_of_the_shifts": "The blank only adds HfO₂ to HfO₂, which should shift nothing, yet its vacuum step lies 0.21 ± 0.05 V from that of the stack with no layer, for an unknown cause. So the zero of these shifts is unsure by about that much, and those from the blank were mostly more negative than the measured ones. This layer's mean shift is negative from the blank and positive from the stack with no layer, so the calculation doesn't show which way it moves a threshold.", "threshold_shift_of_all_cells_V": {"mean": -0.012, "standard_error": 0.068, "cells": 128, "mean_from_the_stack_with_no_layer": 0.201}, "r2SCAN": {"vacuum_step_hafnia_less_silica_eV": -0.435, "slab_gap_eV": 4.277, "highest_filled_state_shares": {"Si": 0.0, "O": 0.95, "Hf": 0.04, "Tm": 0.0}, "lowest_empty_state_shares": {"Si": 0.01, "O": 0.49, "Hf": 0.48, "Tm": 0.02}, "threshold_shift_V": -1.277, "largest_force_left_eV_per_angstrom": 0.082, "dopants": {"Tm": {"effective_coordination_number": 5.53, "oxygen_bond_angstrom": 2.213, "share_of_its_oxygens_on_Si": 0.62, "share_of_its_oxygens_on_Hf": 0.76}}, "Si_O_Si_bridges": 40, "oxygens_on_one_Si": 16, "O_O_bonds": 0}, "structure_from_the_learned_potentials": {"cell_angstrom": [10.5, 10.5, 28.0], "elements": "Si O Si O O O O Si Si Si O Si Si O O O O O Si O O O Si Si O O Si O O Si Si O Si O O O O O Si O O Si O O O O O Si Si O O O O Si Si O O O O O O Si Si O O O O Si O Si O O O Hf Hf O Hf Hf O Hf Hf O O O O O O O O O Hf Hf Hf O O O O O O O Hf Hf Hf Hf O O O O Hf O O O Hf O O Hf O O O O O Hf O O O O O Hf O O O O Hf O Hf Hf Hf Hf O O O O O Hf O Tm O O Tm O O Tm Tm O", "tags": "1111100100001101100111010101011000010011100001010010110000011100101110112221112112112111112221111212111212121111121222121121221211121111121112211111111111", "positions_angstrom": [[6.469, 6.902, 9.815], [9.938, 7.994, 13.835], [2.666, 2.565, 10.224], [5.368, 0.787, 14.214], [7.129, 0.311, 9.899], [4.228, 0.771, 6.167], [3.615, 0.023, 8.522], [10.227, 6.013, 10.301], [8.544, 1.323, 6.283], [1.654, 8.799, 6.787], [7.317, 7.693, 6.264], [6.32, 3.353, 6.319], [7.615, 4.552, 10.948], [6.861, 3.258, 10.311], [10.498, 6.438, 8.708], [6.587, 5.82, 11.03], [8.865, 5.099, 10.104], [3.289, 8.769, 6.618], [4.272, 9.977, 7.137], [7.021, 8.276, 10.415], [4.72, 4.032, 13.91], [7.706, 6.486, 13.76], [1.027, 1.058, 5.998], [5.604, 3.167, 9.26], [3.034, 5.487, 8.184], [5.476, 9.742, 11.892], [7.544, 6.204, 6.907], [10.093, 7.417, 11.153], [8.376, 9.32, 8.147], [8.836, 1.046, 16.437], [8.333, 5.011, 13.845], [3.107, 3.1, 7.293], [0.102, 6.146, 7.129], [7.594, 2.522, 5.734], [7.888, 10.376, 5.867], [9.79, 1.724, 12.238], [9.104, 5.886, 6.6], [1.35, 9.315, 8.329], [5.342, 9.821, 13.636], [9.762, 0.195, 10.059], [0.637, 5.084, 11.226], [2.081, 4.222, 7.828], [1.308, 1.248, 7.604], [0.946, 4.78, 6.821], [2.177, 1.953, 5.22], [8.201, 4.184, 12.423], [8.712, 1.345, 7.928], [6.932, 9.738, 11.116], [7.343, 9.203, 6.867], [6.665, 4.953, 6.327], [7.358, 4.32, 14.938], [1.139, 9.95, 5.74], [8.193, 10.04, 12.09], [3.974, 5.716, 9.483], [8.544, 0.18, 9.051], [5.803, 9.532, 7.259], [6.145, 2.661, 7.798], [0.892, 7.412, 6.479], [7.179, 6.339, 8.486], [9.899, 4.855, 14.179], [1.737, 3.526, 9.258], [9.648, 0.257, 11.704], [2.012, 0.276, 8.715], [4.918, 3.121, 5.482], [3.377, 5.716, 10.979], [10.025, 1.533, 5.638], [1.999, 1.06, 10.127], [0.262, 8.173, 12.463], [5.164, 4.705, 9.106], [3.613, 2.255, 5.993], [4.825, 7.177, 9.588], [8.519, 10.062, 15.859], [2.096, 9.437, 20.931], [9.102, 7.765, 22.061], [0.363, 5.329, 20.453], [0.378, 6.193, 18.491], [9.117, 2.283, 19.824], [2.831, 7.443, 14.706], [9.111, 4.339, 20.958], [3.732, 4.624, 17.173], [5.842, 7.658, 18.002], [7.352, 6.52, 22.189], [3.734, 6.264, 18.486], [7.326, 1.092, 19.782], [5.6, 1.373, 21.635], [7.5, 5.888, 18.422], [4.205, 6.527, 13.284], [3.996, 6.351, 15.916], [9.32, 7.042, 16.31], [1.767, 3.208, 14.023], [3.843, 0.038, 21.468], [7.344, 0.037, 21.48], [5.599, 7.774, 22.054], [4.783, 9.196, 17.449], [3.807, 3.654, 19.09], [1.862, 5.754, 14.249], [1.997, 1.839, 17.959], [3.854, 8.96, 22.771], [5.467, 1.644, 17.768], [9.102, 1.369, 21.651], [1.876, 7.672, 18.34], [1.802, 2.348, 15.797], [3.839, 0.455, 17.549], [3.862, 5.332, 20.451], [2.384, 9.609, 18.329], [2.101, 1.373, 21.633], [7.442, 8.588, 18.555], [2.091, 6.866, 20.254], [7.707, 4.187, 17.143], [3.855, 1.031, 19.65], [10.423, 1.358, 15.975], [7.724, 2.194, 16.227], [2.078, 2.494, 19.898], [5.613, 4.346, 20.948], [7.463, 3.441, 19.071], [0.341, 0.035, 21.478], [5.593, 6.866, 20.249], [3.852, 6.518, 22.192], [1.613, 7.366, 16.339], [0.348, 8.955, 22.78], [2.344, 0.363, 16.067], [0.719, 0.21, 17.732], [7.342, 8.958, 22.78], [1.789, 4.342, 16.638], [2.112, 4.343, 20.95], [0.353, 6.514, 22.198], [5.682, 4.458, 16.692], [7.367, 5.33, 20.451], [0.323, 3.418, 19.47], [9.232, 1.043, 18.034], [6.672, 7.288, 16.213], [5.601, 9.438, 20.919], [8.223, 8.24, 14.962], [0.061, 8.82, 18.245], [3.12, 4.646, 12.997], [9.041, 7.487, 18.286], [5.671, 2.264, 19.682], [2.098, 7.769, 22.06], [3.749, 2.695, 16.182], [9.579, 4.375, 16.824], [0.456, 0.902, 19.693], [9.105, 6.862, 20.253], [9.096, 9.433, 20.934], [0.346, 5.635, 15.926], [1.865, 7.836, 12.628], [5.674, 2.529, 15.287], [2.499, 3.136, 11.7], [3.913, 9.029, 13.762], [0.237, 3.508, 12.553], [4.272, 2.446, 9.851], [6.545, 8.867, 14.067], [5.76, 5.918, 14.777], [3.789, 7.875, 11.768], [0.318, 9.769, 12.174]]}, "structure_after_r2SCAN": {"cell_angstrom": [10.5, 10.5, 28.0], "elements": "Si O Si O O O O Si Si Si O Si Si O O O O O Si O O O Si Si O O Si O O Si Si O Si O O O O O Si O O Si O O O O O Si Si O O O O Si Si O O O O O O Si Si O O O O Si O Si O O O Hf Hf O Hf Hf O Hf Hf O O O O O O O O O Hf Hf Hf O O O O O O O Hf Hf Hf Hf O O O O Hf O O O Hf O O Hf O O O O O Hf O O O O O Hf O O O O Hf O Hf Hf Hf Hf O O O O O Hf O Tm O O Tm O O Tm Tm O", "tags": "1111100100001101100111010101011000010011100001010010110000011100101110112221112112112111112221111212111212121111121222121121221211121111121112211111111111", "positions_angstrom": [[6.489, 6.863, 9.832], [9.987, 7.891, 13.819], [2.67, 2.543, 10.197], [5.418, 0.567, 14.28], [7.135, 0.274, 9.914], [4.228, 0.771, 6.167], [3.615, 0.023, 8.522], [10.218, 5.963, 10.284], [8.544, 1.323, 6.283], [1.654, 8.799, 6.787], [7.317, 7.693, 6.264], [6.32, 3.353, 6.319], [7.647, 4.494, 10.925], [6.863, 3.211, 10.304], [10.498, 6.438, 8.708], [6.615, 5.762, 11.03], [8.861, 5.048, 10.038], [3.289, 8.769, 6.618], [4.272, 9.977, 7.137], [7.061, 8.23, 10.412], [4.804, 3.856, 13.877], [7.786, 6.318, 13.745], [1.027, 1.058, 5.998], [5.609, 3.145, 9.259], [3.034, 5.487, 8.184], [5.52, 9.647, 11.918], [7.544, 6.204, 6.907], [10.086, 7.355, 11.143], [8.376, 9.32, 8.147], [8.934, 0.862, 16.384], [8.401, 4.844, 13.823], [3.107, 3.1, 7.293], [0.102, 6.146, 7.129], [7.594, 2.522, 5.734], [7.888, 10.376, 5.867], [9.837, 1.631, 12.258], [9.104, 5.886, 6.6], [1.35, 9.315, 8.329], [5.395, 9.623, 13.652], [9.769, 0.165, 10.053], [0.625, 5.018, 11.185], [2.081, 4.222, 7.828], [1.308, 1.248, 7.604], [0.946, 4.78, 6.821], [2.177, 1.953, 5.22], [8.268, 4.081, 12.368], [8.712, 1.345, 7.928], [6.962, 9.683, 11.124], [7.343, 9.203, 6.867], [6.665, 4.953, 6.327], [7.425, 4.123, 14.889], [1.139, 9.95, 5.74], [8.226, 9.973, 12.093], [3.993, 5.678, 9.474], [8.544, 0.18, 9.051], [5.803, 9.532, 7.259], [6.145, 2.661, 7.798], [0.892, 7.412, 6.479], [7.179, 6.339, 8.486], [9.96, 4.689, 14.176], [1.738, 3.504, 9.243], [9.684, 0.171, 11.702], [2.012, 0.276, 8.715], [4.918, 3.121, 5.482], [3.407, 5.627, 10.965], [10.025, 1.533, 5.638], [1.99, 1.048, 10.124], [0.296, 8.079, 12.446], [5.181, 4.682, 9.078], [3.613, 2.255, 5.993], [4.844, 7.136, 9.603], [8.618, 9.867, 15.833], [2.201, 9.183, 20.881], [9.207, 7.512, 22.011], [0.468, 5.075, 20.402], [0.479, 5.959, 18.426], [9.224, 2.039, 19.782], [2.863, 7.264, 14.705], [9.216, 4.086, 20.908], [3.806, 4.4, 17.13], [5.939, 7.424, 17.994], [7.458, 6.267, 22.139], [3.839, 6.032, 18.447], [7.433, 0.841, 19.732], [5.705, 1.12, 21.585], [7.592, 5.665, 18.39], [4.237, 6.358, 13.275], [4.029, 6.123, 15.871], [9.403, 6.859, 16.284], [1.854, 3.05, 14.003], [3.948, -0.216, 21.418], [7.449, -0.216, 21.429], [5.704, 7.52, 22.004], [4.876, 8.955, 17.428], [3.899, 3.415, 19.038], [1.894, 5.595, 14.22], [2.084, 1.605, 17.906], [3.96, 8.706, 22.721], [5.56, 1.422, 17.708], [9.208, 1.116, 21.601], [1.973, 7.458, 18.321], [1.889, 2.134, 15.749], [3.933, 0.218, 17.492], [3.968, 5.078, 20.401], [2.479, 9.39, 18.278], [2.207, 1.12, 21.583], [7.533, 8.363, 18.546], [2.196, 6.613, 20.204], [7.775, 3.978, 17.117], [3.965, 0.776, 19.595], [10.503, 1.182, 15.894], [7.807, 1.994, 16.19], [2.181, 2.241, 19.849], [5.718, 4.092, 20.898], [7.56, 3.203, 19.032], [0.447, -0.218, 21.428], [5.698, 6.612, 20.198], [3.957, 6.265, 22.142], [1.67, 7.188, 16.328], [0.453, 8.702, 22.729], [2.414, 0.13, 16.023], [0.814, -0.026, 17.665], [7.447, 8.705, 22.73], [1.863, 4.121, 16.601], [2.217, 4.09, 20.9], [0.458, 6.261, 22.148], [5.757, 4.269, 16.658], [7.473, 5.076, 20.401], [0.432, 3.175, 19.43], [9.345, 0.86, 17.974], [6.754, 7.068, 16.202], [5.706, 9.185, 20.869], [8.29, 8.051, 14.958], [0.157, 8.598, 18.259], [3.194, 4.487, 13.023], [9.136, 7.279, 18.267], [5.78, 2.009, 19.629], [2.204, 7.515, 22.01], [3.829, 2.49, 16.132], [9.638, 4.172, 16.8], [0.557, 0.654, 19.646], [9.21, 6.609, 20.203], [9.201, 9.179, 20.884], [0.423, 5.432, 15.939], [1.888, 7.708, 12.608], [5.774, 2.354, 15.26], [2.501, 3.084, 11.677], [3.963, 8.844, 13.764], [0.307, 3.414, 12.53], [4.274, 2.422, 9.835], [6.584, 8.642, 14.053], [5.823, 5.748, 14.743], [3.826, 7.742, 11.781], [0.358, 9.676, 12.144]]}, "notes_on_the_results": {"known_limit": "Where our DFT code holds a lanthanide's 4f shell in the core, it uses pslibrary's PAW files with an added f projector. That projector was set by agreement with VASP, so a repeat in VASP isn't wholly independent. "}, "run_times": ["melt and quench of 2 cells with the learned potential PET-MAD, 64 runs (154 atoms): 1,906 to 5,126 s each on 4 vCPUs (AMD EPYC, Intel Xeon).", "r²SCAN relaxation in our DFT code, 128 runs (154 atoms): 114 to 823 s each on 16 vCPUs (AMD EPYC, Intel Xeon).", "HSE06 single point in our DFT code, 4 runs (154 atoms): 477 to 564 s each on 16 vCPUs (AMD EPYC)."]}